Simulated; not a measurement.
{"formula": "YScSb2", "space_group": "P4/mmm", "property": "orbital make-up of the electronic states", "method": {"name": "r²SCAN+rVV10, with Löwdin's projections of the states", "program": "our DFT code", "known_error": "In our tests on 61 crystals, our DFT code and VASP agreed within 0.05 eV on a centre and 1 point on a share nine times in ten, but another choice of orbitals often changes a share by 10 to 60% of itself, and typically moves a centre by 0.1 eV, or by 0.3 for an early metal's d and 0.7 for a metal's p."}, "notes": ["Our DFT code projects the states on free atoms' orbitals, made orthogonal by Löwdin's method, and our own script averages over energy, so counts and shares are approximate.", "A shell's centre is the mean energy of the middle 80% of its filled states, over all its element's atoms, and its marks are the means around their 10% and 90% points. Its count includes its share of the bonds, so a formally empty shell has one too.", "Energies are from the Fermi level, and states are counted down to −17 eV. A shell may have gaps between its marks, so its centre is a mean and needn't be a level. Weight in a distant band can pull a mark far out, and the centre too.", "Densities of states are of both spins, and are converged to about 5%, except beside narrow peaks and in dips. Those at the Fermi level are averaged over about 0.1 eV, so beside a steep edge they take in its tail.", "The rest of the states lies in shells that aren't named, such as most elements' outer s, or in no orbital, as between the atoms. Most metals' empty p shells aren't projected on, so their neighbours' counts and shares take in part of that weight.", "The d shells of Y and Sc are wide enough to take in part of the neighbours' states, so their weight in the filled states and at the Fermi level can be too high.", "These states are calculated without spin–orbit coupling, which would split Sb 5p."], "caution": "The crystal's structure or ground state is in some doubt; see the notes after the results.", "values": {"filled_shells": {"Y 4d": {"electrons_per_atom": 2.1, "centre_eV": null, "lower_mark_eV": null, "upper_mark_eV": -1.1}, "Sc 3d": {"electrons_per_atom": 1.7, "centre_eV": -2.05, "lower_mark_eV": null, "upper_mark_eV": -1.0}, "Sb 5s": {"electrons_per_atom": 1.6, "centre_eV": -9.21, "lower_mark_eV": -9.9, "upper_mark_eV": -8.2}, "Sb 5p": {"electrons_per_atom": 4.0, "centre_eV": -2.37, "lower_mark_eV": -3.8, "upper_mark_eV": -1.2}}, "states_at_the_fermi_level_per_eV_per_atom": 0.13, "mean_states_per_eV_per_atom_in_ranges_from_the_fermi_level": {"−1.5 to 0 eV": 0.38, "−0.3 to 0 eV": 0.11, "0 to 0.3 eV": 0.14, "0 to 1.5 eV": 0.47}, "shares_at_the_fermi_level_percent": {"Sc 3d": 36, "Sb 5p": 33, "Y 4d": 28, "the rest": 3}, "states_at_the_fermi_level_per_eV_per_atom_of_its_element": {"Y 4d": 0.14, "Sc 3d": 0.18, "Sb 5s": 0.001, "Sb 5p": 0.082}}, "structure": {"cell": {"a": 4.269, "c": 6.035}, "sites": [["Y", "1a", 0, 0, 0], ["Sc", "1d", 0.5, 0.5, 0.5], ["Sb", "1b", 0, 0, 0.5], ["Sb", "1c", 0.5, 0.5, 0]], "relaxed_in": "r²SCAN+rVV10", "starting_structure": "a calculated one from the Alexandria database"}, "ground_state": {"method": "r²SCAN+rVV10", "program": "our DFT code", "energy_above_hull_meV_per_atom": 39, "magnetic_order": "none"}, "notes_on_the_results": {"notes": ["Part of Y 4d lies far down, among the s bands, which pull its lower mark down to −8.1 eV, and can pull its centre too, which comes out at −2.75 eV, so neither is given as a value.", "Part of Sc 3d lies far down, among the s bands, which pull its lower mark down to −5.7 eV, so that isn't given as a value.", "Within 1.5 eV of the Fermi level the density of states, per eV and atom and averaged over about 0.1 eV, is highest (1.24) at the upper end of that range. Within 1.5 eV of the Fermi level it is lowest (0.11) at −0.10 eV.", "The remaining notes are on the crystal's structure and ground state.", "Another structure of this formula, one from Alexandria in space group R-3m, lies 29 meV per atom below the crystal."]}, "run_times": {"this_property": ["Our DFT code, r²SCAN+rVV10 single point with density of states (4 atoms, 384 k-points, 2,475-point k-mesh for the density of states): 29 s on 4 vCPUs (Intel Xeon)."]}}